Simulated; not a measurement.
{"formula": "MgAl2(PO4)2(OH)2·8H2O", "space_group": "P-1", "property": "electric field gradients and quadrupole couplings", "method": {"name": "r²SCAN", "program": "dft", "known_error": "In our tests on 74 crystals, 83 quadrupole couplings of various elements lay typically 10% from the measured ones, and within 25% four times in five, though small ones can be far off."}, "notes": ["The gradients are for atoms at rest. Vzz is the tensor's principal value of largest size. A coupling is the size of eQVzz/h, for the isotope's tabulated quadrupole moment Q (Stone, IAEA, INDC(NDS)-0833, 2021). A site's number counts its element's sites in the structure's order.", "Our tests had no ²H. Where water or a CH₃, NH₃ or NH₄ group turns, a measured coupling is an average, and can be far smaller.", "The remaining notes are on the crystal's structure and ground state.", "The gap in r²SCAN is typically 20 to 30% too narrow, by our tests."], "caution": "Some of these results are doubtful; see the notes after them.", "structure": {"cell": {"a": 5.228, "b": 6.937, "c": 10.152, "alpha": 97.16, "beta": 101.46, "gamma": 110.82}, "sites": [["Mg", "1a", 0, 0, 0], ["Al", "1f", 0.5, 0, 0.5], ["Al", "1h", 0.5, 0.5, 0.5], ["H", "2i", 0.0949, 0.5768, 0.2648], ["H", "2i", 0.0795, 0.6538, 0.8177], ["H", "2i", 0.1679, 0.672, 0.5128], ["H", "2i", 0.1839, 0.393, 0.948], ["H", "2i", 0.3092, 0.9416, 0.2033], ["H", "2i", 0.3294, 0.4077, 0.1], ["H", "2i", 0.312, 0.4963, 0.7225], ["H", "2i", 0.392, 0.3049, 0.6753], ["H", "2i", 0.4653, 0.0056, 0.8796], ["P", "2i", 0.0141, 0.925, 0.6673], ["O", "2i", 0.0785, 0.5101, 0.8051], ["O", "2i", 0.0887, 0.9086, 0.8185], ["O", "2i", 0.1278, 0.2971, 0.4264], ["O", "2i", 0.1833, 0.9545, 0.351], ["O", "2i", 0.2529, 0.3149, 0.0101], ["O", "2i", 0.2918, 0.0462, 0.6295], ["O", "2i", 0.3303, 0.9446, 0.1098], ["O", "2i", 0.3552, 0.7087, 0.4967], ["O", "2i", 0.4568, 0.4612, 0.6854]], "relaxed_in": "r²SCAN", "starting_structure": "a measured one from the Crystallography Open Database"}, "values": {"sites": {"Mg": {"Vzz_1e21_V_per_m2": -0.43, "asymmetry": 0.83, "isotope": "25Mg", "quadrupole_coupling_size_MHz": 2.05, "highest_NQR_line_MHz": 0.557}, "Al1": {"Vzz_1e21_V_per_m2": -1.5, "asymmetry": 0.85, "Vzz_axis": "towards a neighbouring O", "isotope": "27Al", "quadrupole_coupling_size_MHz": 5.32, "highest_NQR_line_MHz": 1.44}, "Al2": {"Vzz_1e21_V_per_m2": 2.1, "asymmetry": 0.86, "Vzz_axis": "towards a neighbouring O", "isotope": "27Al", "quadrupole_coupling_size_MHz": 7.44, "highest_NQR_line_MHz": 2.01}, "H1": {"Vzz_1e21_V_per_m2": 4.07, "asymmetry": 0.08, "isotope": "2H", "quadrupole_coupling_size_MHz": 0.281, "highest_NQR_line_MHz": 0.217}, "H2": {"Vzz_1e21_V_per_m2": 3.12, "asymmetry": 0.12, "isotope": "2H", "quadrupole_coupling_size_MHz": 0.216, "highest_NQR_line_MHz": 0.168}, "H3": {"Vzz_1e21_V_per_m2": 3.69, "asymmetry": 0.09, "isotope": "2H", "quadrupole_coupling_size_MHz": 0.255, "highest_NQR_line_MHz": 0.197}, "H4": {"Vzz_1e21_V_per_m2": 3.5, "asymmetry": 0.14, "isotope": "2H", "quadrupole_coupling_size_MHz": 0.242, "highest_NQR_line_MHz": 0.19}, "H5": {"Vzz_1e21_V_per_m2": 3.39, "asymmetry": 0.13, "isotope": "2H", "quadrupole_coupling_size_MHz": 0.234, "highest_NQR_line_MHz": 0.183}, "H6": {"Vzz_1e21_V_per_m2": 4.13, "asymmetry": 0.11, "isotope": "2H", "quadrupole_coupling_size_MHz": 0.286, "highest_NQR_line_MHz": 0.222}, "H7": {"Vzz_1e21_V_per_m2": 2.73, "asymmetry": 0.1, "isotope": "2H", "quadrupole_coupling_size_MHz": 0.189, "highest_NQR_line_MHz": 0.146}, "H8": {"Vzz_1e21_V_per_m2": 2.71, "asymmetry": 0.15, "isotope": "2H", "quadrupole_coupling_size_MHz": 0.187, "highest_NQR_line_MHz": 0.147}, "H9": {"Vzz_1e21_V_per_m2": 3.49, "asymmetry": 0.14, "isotope": "2H", "quadrupole_coupling_size_MHz": 0.241, "highest_NQR_line_MHz": 0.189}, "P": {"Vzz_1e21_V_per_m2": -1.01, "asymmetry": 0.62}, "O1": {"Vzz_1e21_V_per_m2": -12.7, "asymmetry": 0.91, "isotope": "17O", "quadrupole_coupling_size_MHz": 7.84, "highest_NQR_line_MHz": 2.1}, "O2": {"Vzz_1e21_V_per_m2": 8.62, "asymmetry": 0.14, "isotope": "17O", "quadrupole_coupling_size_MHz": 5.33, "highest_NQR_line_MHz": 1.59}, "O3": {"Vzz_1e21_V_per_m2": 9.72, "asymmetry": 0.41, "isotope": "17O", "quadrupole_coupling_size_MHz": 6.01, "highest_NQR_line_MHz": 1.75}, "O4": {"Vzz_1e21_V_per_m2": 9.5, "asymmetry": 0.28, "isotope": "17O", "quadrupole_coupling_size_MHz": 5.88, "highest_NQR_line_MHz": 1.74}, "O5": {"Vzz_1e21_V_per_m2": -15.2, "asymmetry": 0.74, "isotope": "17O", "quadrupole_coupling_size_MHz": 9.39, "highest_NQR_line_MHz": 2.59}, "O6": {"Vzz_1e21_V_per_m2": 9.89, "asymmetry": 0.45, "isotope": "17O", "quadrupole_coupling_size_MHz": 6.12, "highest_NQR_line_MHz": 1.77}, "O7": {"Vzz_1e21_V_per_m2": -13.5, "asymmetry": 0.76, "isotope": "17O", "quadrupole_coupling_size_MHz": 8.35, "highest_NQR_line_MHz": 2.3}, "O8": {"Vzz_1e21_V_per_m2": 10.9, "asymmetry": 0.85, "isotope": "17O", "quadrupole_coupling_size_MHz": 6.75, "highest_NQR_line_MHz": 1.83}, "O9": {"Vzz_1e21_V_per_m2": -10.9, "asymmetry": 0.74, "isotope": "17O", "quadrupole_coupling_size_MHz": 6.76, "highest_NQR_line_MHz": 1.87}}}, "ground_state": {"method": "r²SCAN", "program": "dft", "energy_above_hull_meV_per_atom": 0, "magnetic_order": "none"}, "notes_on_the_results": {"notes": ["By Löwdin's projections, Al1's p orbital along the axis of Vzz holds 0.41 electrons, and the two across it 0.41 each on average; Al2's p orbital along the axis of Vzz holds 0.39 electrons, and the two across it 0.41 each on average. These counts move charge from anions to cations, so they compare only between sites with like neighbours, and to about 0.03 electron. In our tests an imbalance of under 0.2 electron followed the gradient poorly.", "Where the asymmetry is near 1, Vzz's sign and axis say little."]}, "run_times": {"this_property": ["r²SCAN single point with electric field gradients (41 atoms, 126 k-points): 17 s on 16 vCPUs (AMD EPYC).", "r²SCAN single point (41 atoms, 126 k-points): 23 s on 16 vCPUs (AMD EPYC).", "Together these used 11 vCPU-minutes."]}}